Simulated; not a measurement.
{"formula": "MgMnB14", "space_group": "Imma", "property": "altermagnetism and spin splitting", "method": {"name": "r²SCAN", "program": "dft", "known_error": "Its classing of a given order agreed with a second analysis for all 137 antiferromagnets in our tests, and r²SCAN overstated the largest splitting by 40% in the one metal that we set against photoemission (Yang et al., arXiv:2405.12575)."}, "notes": ["The remaining notes are on the crystal's structure and ground state.", "r²SCAN can choose the wrong magnetic order, or give one to a crystal that really has none."], "caution": "The crystal's structure or ground state is in some doubt; see the notes after the results.", "values": {"is_altermagnet": true, "largest_spin_moment_within_a_sphere_μB": 3.51, "wave_type": "d", "mean_splitting_in_the_top_1_eV_of_filled_states_eV": 0.171, "mean_splitting_in_the_bottom_1_eV_of_empty_states_eV": 0.23, "largest_splitting_in_those_filled_states_eV": 0.911, "is_clearly_below_other_sorts_of_order": true, "best_other_order_less_best_altermagnet_meV_per_magnetic_atom": 4.7}, "structure": {"cell": {"a": 5.924, "b": 10.414, "c": 8.118}, "sites": [["Mg", "4e", 0, 0.25, 0.637], ["Mn", "4c", 0.25, 0.25, 0.25], ["B", "8h", 0, 0.0833, 0.1745], ["B", "8h", 0, 0.1408, 0.3818], ["B", "8h", 0, 0.1665, 0.973], ["B", "16j", 0.1571, 0.0642, 0.8369], ["B", "16j", 0.2469, 0.0789, 0.0454]], "relaxed_in": "r²SCAN", "starting_structure": "a calculated one from the Alexandria database"}, "ground_state": {"method": "r²SCAN", "program": "dft", "energy_above_hull_meV_per_atom": 32, "magnetic_order": "antiferromagnetic"}, "notes_on_the_results": {"notes": ["In the calculated order, spins are opposed in all of the Mn–Mn pairs at 2.96 Å. The real crystal's pattern can be another.", "It is an altermagnet, of d-wave type. No translation or inversion takes one spin's atoms to the other's, but a twofold rotation does. So the two spins' bands are split, with a sign that changes across two surfaces through Γ. Of the orders that were searched, the best that isn't an altermagnet lies 4.7 meV per Mn higher. That compares the best order of each sort on the structure and k-points of the search's rougher runs, and so leaves out what each gains by relaxing. The two oppose about the same shares of the near pairs of spins, so a list of orders by those shares may show them as one. An order that alternates from cell to cell is no altermagnet. For each of the 4 distinct ways to double the cell, the one that is most like this order was also run, with no atom moved from this order's own relaxed structure. The lowest of those, which alternates across the (011) planes, lies 5.3 meV per Mn higher. The energy that is given for the best other order counts the lowest of the doubled cells too.", "The splittings leave out spin–orbit coupling, and are between each band and the same band of the other spin at its k-point. A mean splitting is over a mesh of 251 k-points that is skewed to keep off the planes where symmetry allows no splitting. The largest splitting found in the top 1 eV of the filled states is 0.91 eV, between −1.12 and −0.21 eV from the valence top, at the zone-boundary point k = (0.5, 0, 0.5). Bands are paired in order of energy, which understates a splitting where they cross. Here k is in the reciprocal axes of the conventional cell.", "The remaining notes are on the crystal's structure and ground state.", "Calculated moments can open a gap as narrow as this crystal's in one that is really a metal, as r²SCAN's do in TaSe₂, though a real gap may also be wider."]}, "run_times": {"this_property": ["r²SCAN single point with band energies (32 atoms, 160 k-points, bands at 125 k-points, spin-polarised): 34 s on 16 vCPUs (Intel Xeon).", "r²SCAN single point, 5 runs (spin-polarised): from 19 s (32 atoms, 128 k-points) to 60 s (64 atoms, 64 k-points) on 16 vCPUs (Intel Xeon), summing to 2.8 min.", "Together these used 54 vCPU-minutes."]}}